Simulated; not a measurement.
{"formula": "BaZnPF", "space_group": "P4/nmm", "property": "point defect", "of": {"defect": "F vacancy"}, "method": {"name": "HSE06 supercell at one k-point, with the atoms held where r²SCAN left them after a search in PBEsol, and corrected for its size", "program": "VASP 6.6.1, with our DFT code for the band gap and the permittivities, and pydefect 0.10.1 for the correction", "known_error": "Seven anion vacancies' levels were 0.5 eV from measured ones on average."}, "notes": ["Charges from +1 to −1 were calculated, in a supercell of 64 atoms whose images lie 11.7 Å apart. There, at one mean-value k-point, away from Γ, VASP relaxed five defect structures with PBEsol, and then, with r²SCAN, the best at each charge that the defect held. A relaxation stops, often at its first step in the second functional, once it is predicted to gain under 4 meV more in the first or 8 meV in the second, and that gain is counted. One that runs out of steps may have up to 50 meV left. The size correction (after Kumagai and Oba) uses a static permittivity of 12.8 to 17.4 by axis.", "A shallow level's depth isn't the hybrid's own, since the model takes its mass and permittivity from the study in r²SCAN."], "caution": "Some of these results are doubtful; see the notes after them.", "structure": {"origin_choice": 2, "cell": {"a": 4.141, "c": 9.497}, "sites": [["Ba", "2c", 0.25, 0.25, 0.3312], ["Zn", "2a", 0.75, 0.25, 0], ["P", "2c", 0.25, 0.25, 0.8531], ["F", "2b", 0.75, 0.25, 0.5]], "relaxed_in": "r²SCAN", "starting_structure": "a measured one from the Crystallography Open Database"}, "values": {"host_band_gap_eV": 1.23, "stable_charges": [1, 0], "transition_levels": [{"charges": "+1/0", "above_valence_band_eV": 1.21, "below_conduction_band_eV": 0.01, "kind": "shallow donor"}]}, "ground_state": {"method": "r²SCAN", "program": "our DFT code", "energy_above_hull_meV_per_atom": 0, "magnetic_order": "none"}, "notes_on_the_results": {"notes": ["VASP then ran HSE06 on two of the defect's structures and on the perfect cell, with the atoms held. Those are the states that were stable in r²SCAN or might become so, and the hybrid hasn't tested any other charge. The valence-band top is the perfect cell's highest level, moved by r²SCAN's step from its k-point to the true top, and the gap of 1.2 eV is HSE06's by our DFT code.", "As the Fermi level rises through the gap, the defect's charge goes from +1 to 0. (+1/0) is shallow: no deeper state of its electron was found, and a hydrogen-like model with a calculated band mass of 0.26 free-electron masses binds it by roughly 0.014 eV. No negative state was found to be stable in the gap.", "Counting from the valence-band top, the study from r²SCAN's energies, in the same gap, has (+1/0) shallow, about 0.014 eV from the conduction-band bottom by a hydrogen-like model.", "At a charge of +1, its 4 nearest Ba (at first 2.62 Å away) move about 0.15 Å outwards, and its 4 nearest F (at first 2.93 Å away) move about 0.2 Å inwards.", "In HSE06 some of the charge is in a band at a charge of 0, so that state is left out.", "These further numbers aren't settled. A state at a charge of 0 isn't counted, since some of the charge is in a band. If it is counted, then by HSE06's own states, at +1 and 0, (+1/0) lies 0.22 eV inside the conduction band. The energy of so spread an electron depends on the cell. At its one k-point, the perfect crystal's lowest empty level lies 0.51 eV above the conduction-band bottom, and the electron gains up to 0.10 eV by exchange with itself.", "The remaining notes are on the crystal's structure and ground state.", "At its size, the gap in r²SCAN is typically 20 to 40% too narrow, by our tests, and can be under half the real one."]}, "run_times": {"this_property": ["Our DFT code, r²SCAN single point (8 atoms, 64 k-points): 8 s on 4 vCPUs (AMD EPYC).", "Our DFT code, HSE06 single point (8 atoms, 147 k-points): 25 s on 16 vCPUs (Intel Xeon).", "Our DFT code, r²SCAN single point with band energies (8 atoms, 147 k-points, bands at 4 k-points): 6 s on 4 vCPUs (Intel Xeon).", "Our DFT code, r²SCAN DFPT Γ-point phonons, permittivity and Born charges with their ground state (8 atoms, 256 k-points, further k-points of its own for the field's response): 48 s on 16 vCPUs (AMD EPYC).", "pydefect, finite-size charge corrections, 5 runs: 2 to 3 s each on 4 vCPUs, summing to 12 s.", "Its runs, timed or not, include those on the perfect crystal, and the semilocal search for the defect's structures."]}}